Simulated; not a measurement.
{"material": "amorphous Dy₀.₈Be₀.₂O₁.₄ on 4H-SiC", "family": "amorphous insulators on GaN and silicon carbide", "design": {"channel": "4H-SiC", "host": "Dy", "guest": "Be", "share": 0.2, "nitrogen": 0}, "what": "one periodic stack of amorphous Dy₀.₈Be₀.₂O₁.₄ and 4H-SiC(0001), with two interfaces", "formula": "Be8Dy32C120H24O68Si120", "method": "Quenched from the melt with the learned potential PET-MAD, and partly relaxed in r²SCAN (our DFT code) with the channel's inner planes held. The barriers use this stack's line-up, HSE06 edges for the channel, and dielectric-dependent PBE0 edges for the vibrating glass. The channel is two mirrored halves, whose backs are capped with hydrogen and face each other across a gap.", "check_against_measurements": {"summary": "Barriers for holes were compared with 18 photoemission values from three groups, mostly of simple oxides on GaN. A change of insulator within one group's values was 0.63 eV off, against 1.03 eV for predicting no change, but among the metal oxides alone it was hardly better than predicting no change. Barriers for electrons failed the same check (1.6 eV off, no better than no change), and oxynitrides, the interface's own dipole and the other properties are unchecked.", "properties": {"barrier for holes": {"bar": "missed, with an error in a change of 0.63 eV, where 0.5 was allowed and predicting no change gives 1.03", "least_change_taken_as_resolved": "0.65 eV"}}, "failed": {"barrier for electrons": "an error in a change of 1.63 eV, against a bar of 0.50 and 1.60 for predicting no change"}}, "known_limit": "Against 12 measured cases on GaN and SiC, ten of this method's conduction edges were within about 0.8 eV, as often high as low. MgO's was about 3 eV too low, and that of an oxide of Al and Ti 1.5 eV too high. So a change in the barrier for electrons between insulators was no better than predicting none. Where our DFT code holds a lanthanide's 4f shell in the core, it uses pslibrary's PAW files with an added f projector. That projector was set by agreement with VASP, so a repeat in VASP isn't wholly independent.", "caveats": ["The learned potential treated Dy as Y. DFT has Dy with its 4f shell in the core, so the edges leave out any 4f levels.", "By our own rule, a cell is partly crystallised if its cations' strongest Bragg peak is over half a perfect crystal's. Glassy ones have 0.15 to 0.4 of it, and some lie between.", "The hybrid's gaps of these glasses can miss those of real films by about 2 eV either way. Silica's is 9.9 eV against a measured 8.9 (Afanas'ev and Stesmans, 2000), and MgO's barriers on GaN are 2.3 eV for holes and 0.1 for electrons, against a measured 1.2 and 2.8 (Supardan and colleagues, 2019)."], "quench_ps": 13.8, "partly_crystallised": false, "strongest_bragg_peak_of_the_cations": 0.286, "barriers_ev": {"electrons": 0.5, "holes": 2.108}, "r2scan_gap_at_one_k_point_ev": 2.407, "largest_force_left_ev_angstrom": 0.611, "structure_from_learned_potential": {"lattice_angstrom": [[9.228, 5.328, 0.0], [-9.228, 5.328, 0.0], [0.0, 0.0, 45.152]], "sites_fractional": [["Si", 0.0015, 0.5025, 0.6067], ["Si", 0.1716, 0.8402, 0.6092], ["Si", 0.0011, 0.0038, 0.608], ["Si", 0.1614, 0.3366, 0.6074], ["Si", 0.3385, 0.6743, 0.6073], ["Si", 0.3378, 0.1756, 0.6079], ["Si", 0.4997, 0.5014, 0.6063], ["Si", 0.6695, 0.83, 0.6073], ["Si", 0.5074, 0.0074, 0.6081], ["Si", 0.6647, 0.3362, 0.6076], ["Si", 0.837, 0.6683, 0.6064], ["Si", 0.8349, 0.1747, 0.6045], ["C", 0.1694, 0.6723, 0.5942], ["C", 0.3373, 0.0058, 0.5947], ["C", 0.1677, 0.171, 0.5942], ["C", 0.3326, 0.5029, 0.5939], ["C", 0.5058, 0.8383, 0.5937], ["C", 0.501, 0.3373, 0.5923], ["C", 0.6682, 0.6662, 0.5927], ["C", 0.8332, 0.0021, 0.5938], ["C", 0.6676, 0.1722, 0.5926], ["C", 0.8342, 0.5011, 0.5933], ["C", 0.0038, 0.8376, 0.5939], ["C", 0.0012, 0.3382, 0.5913], ["Si", 0.1671, 0.6679, 0.5517], ["Si", 0.3338, 0.0009, 0.552], ["Si", 0.1669, 0.1674, 0.5517], ["Si", 0.3328, 0.5002, 0.5515], ["Si", 0.5012, 0.8343, 0.5515], ["Si", 0.5, 0.3337, 0.551], ["Si", 0.6667, 0.6664, 0.551], ["Si", 0.8331, 0.9999, 0.5514], ["Si", 0.6663, 0.1676, 0.551], ["Si", 0.8331, 0.4998, 0.5513], ["Si", 0.0012, 0.8343, 0.5517], ["Si", 0.0005, 0.3344, 0.5504], ["C", 0.1667, 0.5, 0.5374], ["C", 0.3333, 0.8333, 0.5374], ["C", 0.1667, 1.0, 0.5374], ["C", 0.3333, 0.3333, 0.5374], ["C", 0.5, 0.6667, 0.5374], ["C", 0.5, 0.1667, 0.5374], ["C", 0.6667, 0.5, 0.5374], ["C", 0.8333, 0.8333, 0.5374], ["C", 0.6667, 1.0, 0.5374], ["C", 0.8333, 0.3333, 0.5374], ["C", 0.0, 0.6667, 0.5374], ["C", 0.0, 0.1667, 0.5374], ["Si", 0.1667, 0.5, 0.4954], ["Si", 0.3333, 0.8333, 0.4954], ["Si", 0.1667, 1.0, 0.4954], ["Si", 0.3333, 0.3333, 0.4954], ["Si", 0.5, 0.6667, 0.4954], ["Si", 0.5, 0.1667, 0.4954], ["Si", 0.6667, 0.5, 0.4954], ["Si", 0.8333, 0.8333, 0.4954], ["Si", 0.6667, 1.0, 0.4954], ["Si", 0.8333, 0.3333, 0.4954], ["Si", 0.0, 0.6667, 0.4954], ["Si", 0.0, 0.1667, 0.4954], ["C", 0.1667, 0.6667, 0.4814], ["C", 0.3333, 0.0, 0.4814], ["C", 0.1667, 0.1667, 0.4814], ["C", 0.3333, 0.5, 0.4814], ["C", 0.5, 0.8333, 0.4814], ["C", 0.5, 0.3333, 0.4814], ["C", 0.6667, 0.6667, 0.4814], ["C", 0.8333, 0.0, 0.4814], ["C", 0.6667, 0.1667, 0.4814], ["C", 0.8333, 0.5, 0.4814], ["C", 0.0, 0.8333, 0.4814], ["C", 0.0, 0.3333, 0.4814], ["Si", 0.1667, 0.6667, 0.4396], ["Si", 0.3333, 0.0, 0.4396], ["Si", 0.1667, 0.1667, 0.4396], ["Si", 0.3333, 0.5, 0.4396], ["Si", 0.5, 0.8333, 0.4396], ["Si", 0.5, 0.3333, 0.4396], ["Si", 0.6667, 0.6667, 0.4396], ["Si", 0.8333, 0.0, 0.4396], ["Si", 0.6667, 0.1667, 0.4396], ["Si", 0.8333, 0.5, 0.4396], ["Si", 0.0, 0.8333, 0.4396], ["Si", 0.0, 0.3333, 0.4396], ["C", 1.0, 0.5, 0.4258], ["C", 0.1667, 0.8333, 0.4258], ["C", 0.0, 0.0, 0.4258], ["C", 0.1667, 0.3333, 0.4258], ["C", 0.3333, 0.6667, 0.4258], ["C", 0.3333, 0.1667, 0.4258], ["C", 0.5, 0.5, 0.4258], ["C", 0.6667, 0.8333, 0.4258], ["C", 0.5, 1.0, 0.4258], ["C", 0.6667, 0.3333, 0.4258], ["C", 0.8333, 0.6667, 0.4258], ["C", 0.8333, 0.1667, 0.4258], ["Si", 1.0, 0.5, 0.3839], ["Si", 0.1667, 0.8333, 0.3839], ["Si", 0.0, 0.0, 0.3839], ["Si", 0.1667, 0.3333, 0.3839], ["Si", 0.3333, 0.6667, 0.3839], ["Si", 0.3333, 0.1667, 0.3839], ["Si", 0.5, 0.5, 0.3839], ["Si", 0.6667, 0.8333, 0.3839], ["Si", 0.5, 1.0, 0.3839], ["Si", 0.6667, 0.3333, 0.3839], ["Si", 0.8333, 0.6667, 0.3839], ["Si", 0.8333, 0.1667, 0.3839], ["C", 0.1667, 0.6667, 0.3699], ["C", 0.3333, 0.0, 0.3699], ["C", 0.1667, 0.1667, 0.3699], ["C", 0.3333, 0.5, 0.3699], ["C", 0.5, 0.8333, 0.3699], ["C", 0.5, 0.3333, 0.3699], ["C", 0.6667, 0.6667, 0.3699], ["C", 0.8333, 0.0, 0.3699], ["C", 0.6667, 0.1667, 0.3699], ["C", 0.8333, 0.5, 0.3699], ["C", 0.0, 0.8333, 0.3699], ["C", 0.0, 0.3333, 0.3699], ["H", 0.1667, 0.6667, 0.3462], ["H", 0.3333, 0.0, 0.3462], ["H", 0.1667, 0.1667, 0.3462], ["H", 0.3333, 0.5, 0.3462], ["H", 0.5, 0.8333, 0.3462], ["H", 0.5, 0.3333, 0.3462], ["H", 0.6667, 0.6667, 0.3462], ["H", 0.8333, 0.0, 0.3462], ["H", 0.6667, 0.1667, 0.3462], ["H", 0.8333, 0.5, 0.3462], ["H", 0.0, 0.8333, 0.3462], ["H", 0.0, 0.3333, 0.3462], ["Si", 0.0057, 0.5028, 0.9982], ["Si", 0.1708, 0.8332, 0.9976], ["Si", 0.9992, 0.0, 0.999], ["Si", 0.1614, 0.3289, 0.001], ["Si", 0.3342, 0.6637, 0.0004], ["Si", 0.3266, 0.1623, 0.0002], ["Si", 0.5, 0.5029, 0.9983], ["Si", 0.6661, 0.8353, 0.9999], ["Si", 0.4999, 0.0028, 0.0026], ["Si", 0.6691, 0.3309, 0.9993], ["Si", 0.8343, 0.6636, 0.998], ["Si", 0.8305, 0.1681, 0.0021], ["C", 0.1686, 0.668, 0.0132], ["C", 0.3307, 0.9986, 0.0141], ["C", 0.1635, 0.1642, 0.0146], ["C", 0.3326, 0.4968, 0.0138], ["C", 0.4995, 0.8333, 0.0143], ["C", 0.5003, 0.3332, 0.0117], ["C", 0.6681, 0.6675, 0.0127], ["C", 0.8333, 0.0005, 0.0138], ["C", 0.6657, 0.1684, 0.0158], ["C", 0.8353, 0.4985, 0.0124], ["C", 0.0015, 0.8321, 0.0118], ["C", 0.9986, 0.3353, 0.0143], ["Si", 0.1667, 0.667, 0.0553], ["Si", 0.332, 0.9992, 0.0558], ["Si", 0.1659, 0.1659, 0.056], ["Si", 0.3335, 0.4994, 0.0556], ["Si", 0.4999, 0.833, 0.056], ["Si", 0.5003, 0.3336, 0.055], ["Si", 0.667, 0.6667, 0.0551], ["Si", 0.8336, 0.9998, 0.0557], ["Si", 0.6666, 0.1676, 0.0567], ["Si", 0.8338, 0.4996, 0.0551], ["Si", 0.0005, 0.833, 0.0548], ["Si", 0.9998, 0.3343, 0.056], ["C", 0.1667, 0.5, 0.0696], ["C", 0.3333, 0.8333, 0.0696], ["C", 0.1667, 1.0, 0.0696], ["C", 0.3333, 0.3333, 0.0696], ["C", 0.5, 0.6667, 0.0696], ["C", 0.5, 0.1667, 0.0696], ["C", 0.6667, 0.5, 0.0696], ["C", 0.8333, 0.8333, 0.0696], ["C", 0.6667, 1.0, 0.0696], ["C", 0.8333, 0.3333, 0.0696], ["C", 0.0, 0.6667, 0.0696], ["C", 0.0, 0.1667, 0.0696], ["Si", 0.1667, 0.5, 0.1115], ["Si", 0.3333, 0.8333, 0.1115], ["Si", 0.1667, 1.0, 0.1115], ["Si", 0.3333, 0.3333, 0.1115], ["Si", 0.5, 0.6667, 0.1115], ["Si", 0.5, 0.1667, 0.1115], ["Si", 0.6667, 0.5, 0.1115], ["Si", 0.8333, 0.8333, 0.1115], ["Si", 0.6667, 1.0, 0.1115], ["Si", 0.8333, 0.3333, 0.1115], ["Si", 0.0, 0.6667, 0.1115], ["Si", 0.0, 0.1667, 0.1115], ["C", 0.1667, 0.6667, 0.1255], ["C", 0.3333, 0.0, 0.1255], ["C", 0.1667, 0.1667, 0.1255], ["C", 0.3333, 0.5, 0.1255], ["C", 0.5, 0.8333, 0.1255], ["C", 0.5, 0.3333, 0.1255], ["C", 0.6667, 0.6667, 0.1255], ["C", 0.8333, 0.0, 0.1255], ["C", 0.6667, 0.1667, 0.1255], ["C", 0.8333, 0.5, 0.1255], ["C", 0.0, 0.8333, 0.1255], ["C", 0.0, 0.3333, 0.1255], ["Si", 0.1667, 0.6667, 0.1673], ["Si", 0.3333, 0.0, 0.1673], ["Si", 0.1667, 0.1667, 0.1673], ["Si", 0.3333, 0.5, 0.1673], ["Si", 0.5, 0.8333, 0.1673], ["Si", 0.5, 0.3333, 0.1673], ["Si", 0.6667, 0.6667, 0.1673], ["Si", 0.8333, 0.0, 0.1673], ["Si", 0.6667, 0.1667, 0.1673], ["Si", 0.8333, 0.5, 0.1673], ["Si", 0.0, 0.8333, 0.1673], ["Si", 0.0, 0.3333, 0.1673], ["C", 1.0, 0.5, 0.1811], ["C", 0.1667, 0.8333, 0.1811], ["C", 0.0, 0.0, 0.1811], ["C", 0.1667, 0.3333, 0.1811], ["C", 0.3333, 0.6667, 0.1811], ["C", 0.3333, 0.1667, 0.1811], ["C", 0.5, 0.5, 0.1811], ["C", 0.6667, 0.8333, 0.1811], ["C", 0.5, 1.0, 0.1811], ["C", 0.6667, 0.3333, 0.1811], ["C", 0.8333, 0.6667, 0.1811], ["C", 0.8333, 0.1667, 0.1811], ["Si", 1.0, 0.5, 0.2231], ["Si", 0.1667, 0.8333, 0.2231], ["Si", 0.0, 0.0, 0.2231], ["Si", 0.1667, 0.3333, 0.2231], ["Si", 0.3333, 0.6667, 0.2231], ["Si", 0.3333, 0.1667, 0.2231], ["Si", 0.5, 0.5, 0.2231], ["Si", 0.6667, 0.8333, 0.2231], ["Si", 0.5, 1.0, 0.2231], ["Si", 0.6667, 0.3333, 0.2231], ["Si", 0.8333, 0.6667, 0.2231], ["Si", 0.8333, 0.1667, 0.2231], ["C", 0.1667, 0.6667, 0.237], ["C", 0.3333, 0.0, 0.237], ["C", 0.1667, 0.1667, 0.237], ["C", 0.3333, 0.5, 0.237], ["C", 0.5, 0.8333, 0.237], ["C", 0.5, 0.3333, 0.237], ["C", 0.6667, 0.6667, 0.237], ["C", 0.8333, 0.0, 0.237], ["C", 0.6667, 0.1667, 0.237], ["C", 0.8333, 0.5, 0.237], ["C", 0.0, 0.8333, 0.237], ["C", 0.0, 0.3333, 0.237], ["H", 0.1667, 0.6667, 0.2607], ["H", 0.3333, 0.0, 0.2607], ["H", 0.1667, 0.1667, 0.2607], ["H", 0.3333, 0.5, 0.2607], ["H", 0.5, 0.8333, 0.2607], ["H", 0.5, 0.3333, 0.2607], ["H", 0.6667, 0.6667, 0.2607], ["H", 0.8333, 0.0, 0.2607], ["H", 0.6667, 0.1667, 0.2607], ["H", 0.8333, 0.5, 0.2607], ["H", 0.0, 0.8333, 0.2607], ["H", 0.0, 0.3333, 0.2607], ["O", 0.0039, 0.4403, 0.7432], ["Dy", 0.3895, 0.8542, 0.8092], ["Dy", 0.6821, 0.4988, 0.8564], ["O", 0.6715, 0.3128, 0.9612], ["O", 0.2217, 0.4339, 0.8645], ["O", 0.6843, 0.8103, 0.6441], ["O", 0.5931, 0.4929, 0.8092], ["O", 0.4993, 0.2679, 0.8524], ["Dy", 0.4043, 0.3808, 0.7314], ["Dy", 0.4873, 0.3184, 0.9382], ["O", 0.9934, 0.3147, 0.8129], ["O", 0.6445, 0.0875, 0.9183], ["O", 0.6399, 0.3328, 0.6436], ["Dy", 0.8433, 0.297, 0.7762], ["Dy", 0.3579, 0.6834, 0.8697], ["Dy", 0.1479, 0.0024, 0.9268], ["O", 0.5422, 0.7596, 0.8389], ["Dy", 0.0124, 0.6561, 0.6777], ["O", 0.1519, 0.2175, 0.9121], ["O", 0.0828, 0.8513, 0.7071], ["O", 0.9975, 0.0084, 0.6442], ["Dy", 0.6227, 0.7084, 0.799], ["O", 0.409, 0.5779, 0.7156], ["O", 0.7454, 0.6785, 0.6933], ["Dy", 0.0447, 0.2482, 0.7256], ["O", 0.8271, 0.7332, 0.8535], ["O", 0.6586, 0.8366, 0.9634], ["O", 0.1385, 0.3167, 0.9655], ["O", 0.7561, 0.1271, 0.8553], ["O", 0.9972, 0.0044, 0.9628], ["Be", 0.7362, 0.7064, 0.6599], ["O", 0.0623, 0.9788, 0.762], ["Dy", 0.3191, 0.5061, 0.6719], ["O", 0.3111, 0.9976, 0.7987], ["O", 0.8458, 0.1964, 0.6406], ["O", 0.4002, 0.9062, 0.8595], ["Dy", 0.2737, 0.9901, 0.7486], ["Be", 0.6609, 0.1458, 0.9512], ["O", 0.5552, 0.7447, 0.9014], ["O", 0.8815, 0.4974, 0.8674], ["O", 0.8094, 0.1683, 0.9663], ["O", 0.0309, 0.729, 0.9126], ["Dy", 0.2655, 0.6143, 0.7424], ["Be", 0.1544, 0.7358, 0.9329], ["O", 0.1278, 0.9844, 0.874], ["Dy", 0.1733, 0.0558, 0.6777], ["O", 0.1372, 0.3454, 0.6436], ["Dy", 0.2331, 0.4554, 0.8109], ["Dy", 0.38, 0.8634, 0.6781], ["O", 0.6121, 0.98, 0.6981], ["O", 0.725, 0.2352, 0.7329], ["O", 0.2006, 0.6516, 0.8318], ["Dy", 0.0188, 0.0983, 0.7947], ["Dy", 0.6383, 0.9814, 0.7471], ["O", 0.4971, 0.4934, 0.6433], ["Dy", 0.1882, 0.4684, 0.9318], ["Be", 0.9788, 0.3396, 0.6564], ["O", 0.3862, 0.8584, 0.7523], ["Dy", 0.8673, 0.4946, 0.9252], ["O", 0.5249, 0.0162, 0.644], ["Dy", 0.4272, 0.2355, 0.8048], ["Be", 0.5057, 0.3543, 0.656], ["O", 0.3116, 0.1524, 0.9643], ["Dy", 0.0472, 0.7632, 0.8637], ["Dy", 0.5393, 0.1091, 0.8773], ["O", 0.9357, 0.3049, 0.6906], ["O", 0.1852, 0.8385, 0.9605], ["Dy", 0.711, 0.7125, 0.9312], ["O", 0.2601, 0.7027, 0.9139], ["O", 0.4216, 0.2212, 0.7571], ["O", 0.3965, 0.6497, 0.7866], ["O", 0.7036, 0.8181, 0.7566], ["O", 0.2079, 0.6499, 0.6955], ["O", 0.9961, 0.4898, 0.643], ["Dy", 0.2595, 0.2166, 0.8704], ["O", 0.3771, 0.0539, 0.6991], ["O", 0.3519, 0.2016, 0.6443], ["Dy", 0.7491, 0.8857, 0.8659], ["O", 0.8881, 0.134, 0.7612], ["O", 0.9451, 0.0296, 0.7033], ["O", 0.5146, 0.0211, 0.9667], ["O", 0.8156, 0.97, 0.8191], ["Dy", 0.9279, 0.1305, 0.9312], ["Dy", 0.4852, 0.8468, 0.9359], ["O", 0.663, 0.493, 0.9078], ["O", 0.504, 0.5086, 0.9616], ["O", 0.1784, 0.8463, 0.6461], ["O", 0.9702, 0.3561, 0.9108], ["O", 0.3544, 0.6867, 0.6434], ["O", 0.643, 0.0738, 0.7972], ["O", 0.8601, 0.9243, 0.9089], ["O", 0.838, 0.668, 0.6427], ["O", 0.3381, 0.6573, 0.9645], ["O", 0.3806, 0.1501, 0.9056], ["Be", 0.7382, 0.064, 0.8225], ["O", 0.8303, 0.6477, 0.9618], ["Dy", 0.6112, 0.2055, 0.6891], ["Dy", 0.9671, 0.3526, 0.8612], ["Dy", 0.7981, 0.0171, 0.6697], ["O", 0.2322, 0.2395, 0.82], ["O", 0.2189, 0.3703, 0.7611], ["O", 0.5464, 0.384, 0.6918], ["Dy", 0.8907, 0.844, 0.7296], ["Be", 0.7043, 0.5161, 0.6957], ["Be", 0.8785, 0.3783, 0.7168], ["O", 0.2344, 0.2731, 0.6994], ["O", 0.0231, 0.5169, 0.9614], ["O", 0.8242, 0.4794, 0.7019]]}, "structure_after_r2scan": {"lattice_angstrom": [[9.228, 5.328, 0.0], [-9.228, 5.328, 0.0], [0.0, 0.0, 45.152]], "sites_fractional": [["Si", 0.0002, 0.5001, 0.6068], ["Si", 0.1703, 0.8379, 0.6092], ["Si", 0.0007, 0.0024, 0.6082], ["Si", 0.1605, 0.3342, 0.6072], ["Si", 0.3374, 0.6722, 0.6073], ["Si", 0.3367, 0.1734, 0.6078], ["Si", 0.4991, 0.4999, 0.6065], ["Si", 0.6687, 0.8285, 0.6075], ["Si", 0.5058, 0.0056, 0.6081], ["Si", 0.6641, 0.3344, 0.6073], ["Si", 0.8364, 0.6667, 0.6065], ["Si", 0.8333, 0.1726, 0.6047], ["C", 0.1683, 0.6701, 0.5943], ["C", 0.336, 0.0038, 0.5947], ["C", 0.167, 0.1692, 0.5942], ["C", 0.3321, 0.5013, 0.594], ["C", 0.5048, 0.8368, 0.5939], ["C", 0.5002, 0.3359, 0.5923], ["C", 0.6675, 0.6649, 0.5929], ["C", 0.8326, 0.0009, 0.5941], ["C", 0.6665, 0.1702, 0.5926], ["C", 0.8337, 0.4998, 0.5933], ["C", 0.0028, 0.8362, 0.594], ["C", 1.0, 0.336, 0.5914], ["Si", 0.1668, 0.6675, 0.5518], ["Si", 0.3336, 0.0006, 0.5521], ["Si", 0.1667, 0.167, 0.5518], ["Si", 0.3327, 0.4998, 0.5516], ["Si", 0.5012, 0.8342, 0.5517], ["Si", 0.4999, 0.3336, 0.551], ["Si", 0.6665, 0.6661, 0.5511], ["Si", 0.8329, 0.9997, 0.5515], ["Si", 0.6661, 0.1673, 0.5511], ["Si", 0.8331, 0.4995, 0.5514], ["Si", 0.0011, 0.8341, 0.5518], ["Si", 0.0002, 0.334, 0.5505], ["C", 0.1667, 0.5, 0.5374], ["C", 0.3333, 0.8333, 0.5374], ["C", 0.1667, 1.0, 0.5374], ["C", 0.3333, 0.3333, 0.5374], ["C", 0.5, 0.6667, 0.5374], ["C", 0.5, 0.1667, 0.5374], ["C", 0.6667, 0.5, 0.5374], ["C", 0.8333, 0.8333, 0.5374], ["C", 0.6667, 1.0, 0.5374], ["C", 0.8333, 0.3333, 0.5374], ["C", 0.0, 0.6667, 0.5374], ["C", 0.0, 0.1667, 0.5374], ["Si", 0.1667, 0.5, 0.4954], ["Si", 0.3333, 0.8333, 0.4954], ["Si", 0.1667, 1.0, 0.4954], ["Si", 0.3333, 0.3333, 0.4954], ["Si", 0.5, 0.6667, 0.4954], ["Si", 0.5, 0.1667, 0.4954], ["Si", 0.6667, 0.5, 0.4954], ["Si", 0.8333, 0.8333, 0.4954], ["Si", 0.6667, 1.0, 0.4954], ["Si", 0.8333, 0.3333, 0.4954], ["Si", 0.0, 0.6667, 0.4954], ["Si", 0.0, 0.1667, 0.4954], ["C", 0.1667, 0.6667, 0.4814], ["C", 0.3333, 0.0, 0.4814], ["C", 0.1667, 0.1667, 0.4814], ["C", 0.3333, 0.5, 0.4814], ["C", 0.5, 0.8333, 0.4814], ["C", 0.5, 0.3333, 0.4814], ["C", 0.6667, 0.6667, 0.4814], ["C", 0.8333, 0.0, 0.4814], ["C", 0.6667, 0.1667, 0.4814], ["C", 0.8333, 0.5, 0.4814], ["C", 0.0, 0.8333, 0.4814], ["C", 0.0, 0.3333, 0.4814], ["Si", 0.1667, 0.6667, 0.4396], ["Si", 0.3333, 0.0, 0.4396], ["Si", 0.1667, 0.1667, 0.4396], ["Si", 0.3333, 0.5, 0.4396], ["Si", 0.5, 0.8333, 0.4396], ["Si", 0.5, 0.3333, 0.4396], ["Si", 0.6667, 0.6667, 0.4396], ["Si", 0.8333, 0.0, 0.4396], ["Si", 0.6667, 0.1667, 0.4396], ["Si", 0.8333, 0.5, 0.4396], ["Si", 0.0, 0.8333, 0.4396], ["Si", 0.0, 0.3333, 0.4396], ["C", 1.0, 0.5, 0.4258], ["C", 0.1667, 0.8333, 0.4258], ["C", 0.0, 0.0, 0.4258], ["C", 0.1667, 0.3333, 0.4258], ["C", 0.3333, 0.6667, 0.4258], ["C", 0.3333, 0.1667, 0.4258], ["C", 0.5, 0.5, 0.4258], ["C", 0.6667, 0.8333, 0.4258], ["C", 0.5, 1.0, 0.4258], ["C", 0.6667, 0.3333, 0.4258], ["C", 0.8333, 0.6667, 0.4258], ["C", 0.8333, 0.1667, 0.4258], ["Si", 1.0, 0.5, 0.3839], ["Si", 0.1667, 0.8333, 0.3839], ["Si", 0.0, 0.0, 0.3839], ["Si", 0.1667, 0.3333, 0.3839], ["Si", 0.3333, 0.6667, 0.3839], ["Si", 0.3333, 0.1667, 0.3839], ["Si", 0.5, 0.5, 0.3839], ["Si", 0.6667, 0.8333, 0.3839], ["Si", 0.5, 1.0, 0.3839], ["Si", 0.6667, 0.3333, 0.3839], ["Si", 0.8333, 0.6667, 0.3839], ["Si", 0.8333, 0.1667, 0.3839], ["C", 0.1667, 0.6667, 0.3699], ["C", 0.3333, 0.0, 0.3699], ["C", 0.1667, 0.1667, 0.3699], ["C", 0.3333, 0.5, 0.3699], ["C", 0.5, 0.8333, 0.3699], ["C", 0.5, 0.3333, 0.3699], ["C", 0.6667, 0.6667, 0.3699], ["C", 0.8333, 0.0, 0.3699], ["C", 0.6667, 0.1667, 0.3699], ["C", 0.8333, 0.5, 0.3699], ["C", 0.0, 0.8333, 0.3699], ["C", 0.0, 0.3333, 0.3699], ["H", 0.1667, 0.6667, 0.3462], ["H", 0.3333, 0.0, 0.3462], ["H", 0.1667, 0.1667, 0.3462], ["H", 0.3333, 0.5, 0.3462], ["H", 0.5, 0.8333, 0.3462], ["H", 0.5, 0.3333, 0.3462], ["H", 0.6667, 0.6667, 0.3462], ["H", 0.8333, 0.0, 0.3462], ["H", 0.6667, 0.1667, 0.3462], ["H", 0.8333, 0.5, 0.3462], ["H", 0.0, 0.8333, 0.3462], ["H", 0.0, 0.3333, 0.3462], ["Si", 0.004, 0.5021, 0.9982], ["Si", 0.169, 0.8321, 0.9978], ["Si", 0.9972, 0.9985, 0.9984], ["Si", 0.1602, 0.3274, 0.0008], ["Si", 0.3318, 0.6621, 0.0007], ["Si", 0.3253, 0.1608, 0.0001], ["Si", 0.4976, 0.5009, 0.9983], ["Si", 0.6635, 0.8337, 0.9999], ["Si", 0.4992, 0.0026, 0.0025], ["Si", 0.668, 0.3298, 0.9994], ["Si", 0.8314, 0.6616, 0.998], ["Si", 0.8299, 0.1665, 0.0015], ["C", 0.1667, 0.6667, 0.0133], ["C", 0.3298, 0.9977, 0.0141], ["C", 0.1622, 0.1628, 0.0143], ["C", 0.3309, 0.4954, 0.0138], ["C", 0.4974, 0.8323, 0.0142], ["C", 0.499, 0.3317, 0.0116], ["C", 0.6661, 0.6662, 0.0127], ["C", 0.8319, 0.9992, 0.0135], ["C", 0.6657, 0.1675, 0.0156], ["C", 0.8339, 0.4976, 0.0124], ["C", 0.9995, 0.8309, 0.0115], ["C", 0.9974, 0.3341, 0.014], ["Si", 0.1663, 0.6667, 0.0553], ["Si", 0.3318, 0.9989, 0.0558], ["Si", 0.1655, 0.1656, 0.0558], ["Si", 0.333, 0.4989, 0.0556], ["Si", 0.4994, 0.8329, 0.0559], ["Si", 0.4999, 0.3332, 0.0549], ["Si", 0.6666, 0.6665, 0.0551], ["Si", 0.8334, 0.9996, 0.0555], ["Si", 0.6667, 0.1674, 0.0565], ["Si", 0.8336, 0.4993, 0.0551], ["Si", 0.0, 0.8329, 0.0546], ["Si", 0.9995, 0.334, 0.0557], ["C", 0.1667, 0.5, 0.0696], ["C", 0.3333, 0.8333, 0.0696], ["C", 0.1667, 1.0, 0.0696], ["C", 0.3333, 0.3333, 0.0696], ["C", 0.5, 0.6667, 0.0696], ["C", 0.5, 0.1667, 0.0696], ["C", 0.6667, 0.5, 0.0696], ["C", 0.8333, 0.8333, 0.0696], ["C", 0.6667, 1.0, 0.0696], ["C", 0.8333, 0.3333, 0.0696], ["C", 0.0, 0.6667, 0.0696], ["C", 0.0, 0.1667, 0.0696], ["Si", 0.1667, 0.5, 0.1115], ["Si", 0.3333, 0.8333, 0.1115], ["Si", 0.1667, 1.0, 0.1115], ["Si", 0.3333, 0.3333, 0.1115], ["Si", 0.5, 0.6667, 0.1115], ["Si", 0.5, 0.1667, 0.1115], ["Si", 0.6667, 0.5, 0.1115], ["Si", 0.8333, 0.8333, 0.1115], ["Si", 0.6667, 1.0, 0.1115], ["Si", 0.8333, 0.3333, 0.1115], ["Si", 0.0, 0.6667, 0.1115], ["Si", 0.0, 0.1667, 0.1115], ["C", 0.1667, 0.6667, 0.1255], ["C", 0.3333, 0.0, 0.1255], ["C", 0.1667, 0.1667, 0.1255], ["C", 0.3333, 0.5, 0.1255], ["C", 0.5, 0.8333, 0.1255], ["C", 0.5, 0.3333, 0.1255], ["C", 0.6667, 0.6667, 0.1255], ["C", 0.8333, 0.0, 0.1255], ["C", 0.6667, 0.1667, 0.1255], ["C", 0.8333, 0.5, 0.1255], ["C", 0.0, 0.8333, 0.1255], ["C", 0.0, 0.3333, 0.1255], ["Si", 0.1667, 0.6667, 0.1673], ["Si", 0.3333, 0.0, 0.1673], ["Si", 0.1667, 0.1667, 0.1673], ["Si", 0.3333, 0.5, 0.1673], ["Si", 0.5, 0.8333, 0.1673], ["Si", 0.5, 0.3333, 0.1673], ["Si", 0.6667, 0.6667, 0.1673], ["Si", 0.8333, 0.0, 0.1673], ["Si", 0.6667, 0.1667, 0.1673], ["Si", 0.8333, 0.5, 0.1673], ["Si", 0.0, 0.8333, 0.1673], ["Si", 0.0, 0.3333, 0.1673], ["C", 1.0, 0.5, 0.1811], ["C", 0.1667, 0.8333, 0.1811], ["C", 0.0, 0.0, 0.1811], ["C", 0.1667, 0.3333, 0.1811], ["C", 0.3333, 0.6667, 0.1811], ["C", 0.3333, 0.1667, 0.1811], ["C", 0.5, 0.5, 0.1811], ["C", 0.6667, 0.8333, 0.1811], ["C", 0.5, 1.0, 0.1811], ["C", 0.6667, 0.3333, 0.1811], ["C", 0.8333, 0.6667, 0.1811], ["C", 0.8333, 0.1667, 0.1811], ["Si", 1.0, 0.5, 0.2231], ["Si", 0.1667, 0.8333, 0.2231], ["Si", 0.0, 0.0, 0.2231], ["Si", 0.1667, 0.3333, 0.2231], ["Si", 0.3333, 0.6667, 0.2231], ["Si", 0.3333, 0.1667, 0.2231], ["Si", 0.5, 0.5, 0.2231], ["Si", 0.6667, 0.8333, 0.2231], ["Si", 0.5, 1.0, 0.2231], ["Si", 0.6667, 0.3333, 0.2231], ["Si", 0.8333, 0.6667, 0.2231], ["Si", 0.8333, 0.1667, 0.2231], ["C", 0.1667, 0.6667, 0.237], ["C", 0.3333, 0.0, 0.237], ["C", 0.1667, 0.1667, 0.237], ["C", 0.3333, 0.5, 0.237], ["C", 0.5, 0.8333, 0.237], ["C", 0.5, 0.3333, 0.237], ["C", 0.6667, 0.6667, 0.237], ["C", 0.8333, 0.0, 0.237], ["C", 0.6667, 0.1667, 0.237], ["C", 0.8333, 0.5, 0.237], ["C", 0.0, 0.8333, 0.237], ["C", 0.0, 0.3333, 0.237], ["H", 0.1667, 0.6667, 0.2607], ["H", 0.3333, 0.0, 0.2607], ["H", 0.1667, 0.1667, 0.2607], ["H", 0.3333, 0.5, 0.2607], ["H", 0.5, 0.8333, 0.2607], ["H", 0.5, 0.3333, 0.2607], ["H", 0.6667, 0.6667, 0.2607], ["H", 0.8333, 0.0, 0.2607], ["H", 0.6667, 0.1667, 0.2607], ["H", 0.8333, 0.5, 0.2607], ["H", 0.0, 0.8333, 0.2607], ["H", 0.0, 0.3333, 0.2607], ["O", 0.0044, 0.4329, 0.7424], ["Dy", 0.3696, 0.8497, 0.81], ["Dy", 0.6568, 0.5036, 0.8565], ["O", 0.6707, 0.3128, 0.9611], ["O", 0.2099, 0.4349, 0.8614], ["O", 0.6845, 0.8091, 0.6445], ["O", 0.5633, 0.4748, 0.8046], ["O", 0.4931, 0.2622, 0.851], ["Dy", 0.4081, 0.3769, 0.7306], ["Dy", 0.485, 0.3151, 0.9382], ["O", 0.0016, 0.33, 0.8117], ["O", 0.6462, 0.0915, 0.9178], ["O", 0.6385, 0.3293, 0.6433], ["Dy", 0.8431, 0.2951, 0.7761], ["Dy", 0.3501, 0.6745, 0.87], ["Dy", 0.1511, 0.9995, 0.9277], ["O", 0.5294, 0.6754, 0.8451], ["Dy", 0.0131, 0.653, 0.6775], ["O", 0.1487, 0.2081, 0.9112], ["O", 0.0797, 0.8474, 0.7079], ["O", 0.9984, 0.0069, 0.6445], ["Dy", 0.6045, 0.6956, 0.7992], ["O", 0.4059, 0.5731, 0.7154], ["O", 0.7408, 0.6687, 0.6931], ["Dy", 0.0456, 0.2425, 0.7266], ["O", 0.8181, 0.7331, 0.851], ["O", 0.6519, 0.8342, 0.9635], ["O", 0.1387, 0.3152, 0.9652], ["O", 0.7657, 0.145, 0.8538], ["O", 0.9933, 0.001, 0.9619], ["Be", 0.7309, 0.6991, 0.6596], ["O", 0.0423, 0.953, 0.7641], ["Dy", 0.3145, 0.5017, 0.6716], ["O", 0.2929, 0.9858, 0.7975], ["O", 0.8421, 0.1933, 0.641], ["O", 0.4782, 0.9113, 0.8551], ["Dy", 0.2596, 0.9751, 0.7471], ["Be", 0.6614, 0.1448, 0.9511], ["O", 0.5379, 0.7354, 0.9036], ["O", 0.855, 0.4887, 0.8671], ["O", 0.8095, 0.1658, 0.9655], ["O", 0.0182, 0.7166, 0.9138], ["Dy", 0.2623, 0.6063, 0.7427], ["Be", 0.1437, 0.7269, 0.9339], ["O", 0.1312, 0.9734, 0.8757], ["Dy", 0.1739, 0.0508, 0.6774], ["O", 0.1351, 0.3398, 0.6435], ["Dy", 0.2357, 0.4273, 0.81], ["Dy", 0.3813, 0.8568, 0.6781], ["O", 0.6124, 0.975, 0.6978], ["O", 0.7281, 0.228, 0.7319], ["O", 0.1879, 0.7002, 0.841], ["Dy", 0.9907, 0.0627, 0.7965], ["Dy", 0.6316, 0.9801, 0.7469], ["O", 0.496, 0.491, 0.6436], ["Dy", 0.1827, 0.4691, 0.9327], ["Be", 0.9784, 0.3353, 0.6562], ["O", 0.3817, 0.8527, 0.7521], ["Dy", 0.8573, 0.4888, 0.9254], ["O", 0.5214, 0.014, 0.6442], ["Dy", 0.4178, 0.2216, 0.8032], ["Be", 0.5043, 0.3501, 0.6556], ["O", 0.31, 0.1491, 0.9641], ["Dy", 0.0271, 0.7479, 0.8646], ["Dy", 0.5559, 0.1174, 0.8761], ["O", 0.9409, 0.2981, 0.6906], ["O", 0.1837, 0.8366, 0.9607], ["Dy", 0.7019, 0.7087, 0.9318], ["O", 0.2543, 0.7035, 0.9138], ["O", 0.4013, 0.203, 0.7556], ["O", 0.3783, 0.651, 0.7913], ["O", 0.6948, 0.8151, 0.7569], ["O", 0.2052, 0.6433, 0.6957], ["O", 0.996, 0.4864, 0.6432], ["Dy", 0.2565, 0.1985, 0.8703], ["O", 0.3759, 0.046, 0.6983], ["O", 0.3505, 0.1988, 0.6443], ["Dy", 0.7147, 0.8669, 0.8661], ["O", 0.8899, 0.1293, 0.7632], ["O", 0.9432, 0.0234, 0.7047], ["O", 0.5145, 0.0231, 0.9666], ["O", 0.7718, 0.9484, 0.8188], ["Dy", 0.9241, 0.1254, 0.9296], ["Dy", 0.4742, 0.8438, 0.9367], ["O", 0.6513, 0.4928, 0.9074], ["O", 0.4994, 0.5045, 0.9616], ["O", 0.1764, 0.8427, 0.6463], ["O", 0.9686, 0.358, 0.9099], ["O", 0.3524, 0.6826, 0.6434], ["O", 0.6395, 0.0902, 0.7963], ["O", 0.8421, 0.9166, 0.9073], ["O", 0.837, 0.6647, 0.6428], ["O", 0.3331, 0.6547, 0.9647], ["O", 0.3839, 0.1458, 0.905], ["Be", 0.7205, 0.0648, 0.8227], ["O", 0.8224, 0.6417, 0.9619], ["Dy", 0.6097, 0.1962, 0.687], ["Dy", 0.9643, 0.3624, 0.8601], ["Dy", 0.8037, 0.016, 0.6698], ["O", 0.2144, 0.2118, 0.8195], ["O", 0.2298, 0.3765, 0.7602], ["O", 0.5459, 0.3754, 0.6914], ["Dy", 0.8793, 0.8333, 0.7296], ["Be", 0.7043, 0.5074, 0.6948], ["Be", 0.8783, 0.3696, 0.716], ["O", 0.2336, 0.2653, 0.7001], ["O", 0.0215, 0.5174, 0.9611], ["O", 0.8244, 0.4714, 0.7011]]}, "definitions": "The barrier for holes is the channel's valence edge less the insulator's, and that for electrons is the insulator's conduction edge less the channel's. By our own rule, the glass's valence edge passes over one filled level for every 20 anions, which in oxides usually puts it 0.2 to 0.7 eV under the highest, and with nitrogen can put it further. Its conduction edge passes over up to as many empty levels that are spread over fewer than ten atoms.", "run_times": ["r²SCAN and HSE06 on the channel's crystal in our DFT code (8 atoms): 8 s on 16 vCPUs (Intel Xeon).", "melt, quench and vibrations of the glass with PET-MAD, 6 runs (108 atoms): 1,762 to 3,429 s each on 4 vCPUs (AMD EPYC).", "r²SCAN relaxation of the glass in our DFT code, 6 runs (108 atoms): 103 to 550 s each on 16 vCPUs (AMD EPYC, Intel Xeon).", "levels of the glass in our DFT code, once with HSE06 and twice with dielectric-dependent PBE0, 6 runs (108 atoms): 233 to 528 s each on 16 vCPUs (AMD EPYC, Intel Xeon).", "melt and quench of the insulator on the channel with PET-MAD, 10 runs (276 atoms): 1,282 to 4,456 s each on 16 vCPUs (AMD EPYC).", "r²SCAN relaxation of the stack in our DFT code, 10 runs (372 atoms): 182 to 696 s each on 16 vCPUs (AMD EPYC, Intel Xeon)."]}